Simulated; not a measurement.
{"formula": "NiPt", "space_group": "P4/mmm", "property": "dilute substitutional solute", "of": {"solute": "Cu"}, "method": {"name": "r²SCAN supercell, relaxed in a fixed cell and corrected for its strain", "program": "dft", "known_error": "In pure non-magnetic metals, plain r²SCAN missed 22 measured heats of solution by 0.13 eV on average and up to 0.5, 32 changes of volume by 0.6 Å³ and up to 3.8, with transition metals' the worst, and 18 bindings with a vacancy by 0.07 eV and up to 0.2, and all three heats at saturation were 0.3 to 0.7 eV too high; no compound was checked; no magnet was checked in this functional."}, "notes": ["One atom of Cu took the place of one of Ni or Pt in a ferromagnetic supercell of 64 atoms that repeats every 10.5 Å, and the atoms were relaxed in the fixed cell. Each of two unlike sites was calculated.", "No site between the atoms was calculated. Each relaxation kept its starting symmetry, so a lower form with less would have been missed. Zero-point motion and the entropy of vibrations are left out.", "The values leave out spin–orbit coupling.", "The remaining notes are on the crystal's structure and ground state.", "r²SCAN can give a metal moments that are too large, or that the real one lacks, and can choose the wrong order."], "caution": "The crystal's structure or ground state is in some doubt; see the notes after the results.", "values": {"replaces": "Ni", "heat_of_solution_from_its_element_eV": -0.27, "chemical_potential_of_the_replaced_atom_for_that_heat_from_its_element_eV": -0.16, "heat_of_solution_at_saturation_eV": 0.0, "change_of_volume_Å3_per_solute_atom": 1.1}, "structure": {"cell": {"a": 2.71, "c": 3.572}, "sites": [["Ni", "1a", 0, 0, 0], ["Pt", "1d", 0.5, 0.5, 0.5]], "relaxed_in": "r²SCAN", "starting_structure": "a calculated one from the Materials Project"}, "ground_state": {"method": "r²SCAN", "program": "dft", "energy_above_hull_meV_per_atom": 0, "magnetic_order": "ferromagnetic"}, "notes_on_the_results": {"notes": ["Its heat of solution on Ni is −0.27 eV, counted from fcc Cu (space group Fm-3m), so dissolving it gives off heat. That is for the growth of the host that favours the solute most, with a chemical potential, counted from the element at 0 K, of −0.16 eV for Ni, in equilibrium with solid Ni₃Pt₅ from Alexandria. It would be 0.14 eV on Pt, in the growth that favours each. So those differences aren't site preferences. In a growth in which the host is poorest in Ni, the Cu prefers the site of Ni to that of Pt by 0.52 eV. In a growth in which the host is poorest in Pt, the Cu prefers the site of Ni to that of Pt by 0.30 eV. At saturation the heat on Ni is 0.00 eV, with chemical potentials, counted from the elements at 0 K, of −0.15 eV for Cu and −0.05 eV for Ni, in equilibrium with solid PtCu from the Materials Project. With little or no cost even then, it may dissolve far beyond the dilute limit, or form a compound that isn't listed.", "Relaxing moves the nearest atoms: 8 Pt by 0.02 Å outwards on average; 4 Ni by 0.01 Å inwards on average. By the cell's stress and the host's bulk modulus, each atom of Cu would swell the crystal by 1.1 Å³, or 8% of a mean atom's volume. The Cu has next to no moment. It changes the crystal's net moment by −0.93 μB.", "The remaining notes are on the crystal's structure and ground state.", "Learned potentials relaxed some other structures of this formula and put them higher, and DFT didn't calculate them, so one may still be lower."]}, "run_times": {"this_property": ["Choice of a supercell: 3 s on 16 vCPUs (Intel Xeon).", "r²SCAN single point, 3 runs (2 atoms, 6,144 k-points, spin-polarised): 10 to 19 s each on 4 vCPUs (AMD EPYC), summing to 46 s.", "r²SCAN single point, 7 runs (64 atoms, spin-polarised): from 62 s (3×3×3 k-mesh) to 7.1 min (192 k-points) on 16 vCPUs (AMD EPYC), summing to 26 min.", "r²SCAN relaxation in a fixed cell, 4 runs (64 atoms, 3×3×3 k-mesh, spin-polarised): from 98 s (3 steps) to 1.9 min (5 steps) on 16 vCPUs (AMD EPYC), summing to 7.0 min.", "Together these used 8.8 vCPU-hours.", "Its runs, timed or not, include those on the perfect crystal, but not any shared ones behind its elements' energies and its competing phases."]}}